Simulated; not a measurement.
{"formula": "Ac3Ga2RhO9", "space_group": "P-3m1", "property": "spin–orbit splittings at the band edges", "method": {"name": "r²SCAN with spin–orbit coupling", "program": "dft", "known_error": "In our tests on 11 semiconductors with no atom heavier than tellurium, r²SCAN's split-off energies were typically 5% under the measured ones (in Carrier and Wei, arXiv:cond-mat/0403409), while its gaps are usually too narrow, and its spin splittings have had only one test against measurement (Sakano et al., arXiv:1205.3005)."}, "notes": ["The bands, and so the gap, were made self-consistent with spin–orbit coupling, with no atom moved.", "The crystal has an inversion, which with time reversal keeps every level twofold, so no band's spins are split.", "The remaining notes are on the crystal's structure and ground state.", "In our tests on compounds of Rh, Ir, Pd, Pt or Au with oxygen or a halogen, the gap in r²SCAN was typically 30 to 50% narrower than HSE06's, which may itself be too wide."], "values": {"r²SCAN_gap_without_the_coupling_eV": 1.72, "r²SCAN_gap_with_the_coupling_eV": 1.7, "valence_top_at": "L", "conduction_bottom_at": "L", "valence_spin_splitting_meV": 0, "valence_spin_splitting_coefficient_α_eV_Å": 0, "conduction_spin_splitting_meV": 0, "conduction_spin_splitting_coefficient_α_eV_Å": 0}, "structure": {"cell": {"a": 5.601, "c": 6.87}, "sites": [["Ga", "2d", "1/3", "2/3", 0.3397], ["Rh", "1a", 0, 0, 0], ["Ac", "1b", 0, 0, 0.5], ["Ac", "2d", "1/3", "2/3", 0.8383], ["O", "3f", 0.5, 0, 0.5], ["O", "6i", 0.17, 0.83, 0.1713]], "relaxed_in": "r²SCAN", "starting_structure": "a calculated one from the Alexandria database"}, "ground_state": {"method": "r²SCAN", "program": "dft", "energy_above_hull_meV_per_atom": 10, "magnetic_order": "none"}, "notes_on_the_results": {"notes": ["Without the coupling, neither edge is a threefold level that lies clear of the other bands, so no split-off energy is given."]}, "run_times": {"this_property": ["r²SCAN+SOC single point with band energies (15 atoms, 4×4×4 k-mesh, with a search for the band edges over many further k-points): 3.1 min on 16 vCPUs (Intel Xeon)."]}}